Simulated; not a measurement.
{"material": "amorphous Hf₂Si₂O₅N₂", "defect": "Nb in place of Hf", "method": "These results are calculated by density functional theory, in the hybrid HSE06 unless a key names another functional. The film is modelled by 6 periodic cells, with no surface, which were chosen from 12 for a low energy, a wide gap and few dangling bonds. First the learned potential PET-MAD-S 1.6 quenched them from the melt at about 70 K/ps, with springs to keep hot anions from pairing. r²SCAN then aged each by keeping whichever of over 100 local disturbances lowered it, and r²SCAN+rVV10 relaxed it to zero stress. Plain r²SCAN then relaxed its atoms once more. Each site is a random Hf atom of a cell. The film only relaxes about the defect, and isn't melted or annealed with it, so an impurity that was there during growth may be bonded otherwise. Our plane-wave PAW DFT code relaxed each charge at fixed volume and spin, first in r²SCAN (500 eV) from distorted starts and from the neighbouring charges' structures, and then in HSE06 (450 eV) from the best of those, at Γ. Spin–orbit coupling and zero-point motion are left out. Charged cells have Kumagai and Oba's correction, and vertical levels that of Gake et al., both in our own code, with the film's dielectric constants from perturbation theory in r²SCAN, at Γ in one to three of its cells.", "known_error": "In our tests, mostly on vacancies, H and main-group guests in oxides and nitrides, a site's thermodynamic level in HSE06 moved by 0.05 eV in VASP at the same structures (root mean square), by 0.2 in a cell four times as large, and by 0.2 with 60% more starts, which moved a mean of six sites by 0.1. Most hardly moved, and a few by 1 eV or more. Those starts moved HSE06's vertical levels by 0.4 eV, and formation energies in both HSE06 and r²SCAN by 0.2, apart from two sites in Si₃N₄. Where we compared them, HSE06's gaps of such cells lay from about 1.5 eV under measured ones (SiO₂ and AlN) to about 1 over (Nb₂O₅), so whether a level near an edge is in a real film's gap isn't settled.", "check_against_measurements": "We found no measured level of an identified defect in an amorphous nitride. In HSE06, eleven vertical levels in amorphous oxides were 0.9 eV from measured absorption, photoemission and detrapping energies (root mean square), which misses our bar of 0.6, though an absorption also has the attraction that these leave out. The error in a change was 1.2 eV, against 2.1 for predicting none. HSE06's thermodynamic levels in two silicate glasses failed against redox potentials in melts: under 80% of pairs were in order, and changes were worse than predicting none. A melt compensates each charge and these cells don't, and the errors follow the defect's charge, by about 1 eV for each unit.", "definitions": "A level is the Fermi level at which two relaxed charges are equal in energy, whatever barrier lies between them. A vertical level keeps the atoms of its first charge, and has no attraction between electron and hole. Each method's edges are its own highest filled and lowest empty levels of the same cell with nothing added. They can be tail states, and they and the film's own traps can lie on the miscoordinated atoms that a fast quench leaves. U is the level at which a charge gains an electron less that at which it loses one. It is given only at sites where every carrier is on or beside the defect, and the spin on the Nb changes in both steps with no bond between anions made or broken, so its mean needn't be the difference of the mean levels. A carrier counts as spread if under about half of it lies in a sphere of 15 atoms' volume. So small a cell can't hold a shallow, hydrogen-like state. A state with no unpaired electron is spin-restricted. Each method has its own state of each charge, which is the lowest that it found, except that one with a spread carrier has to be 0.7 eV lower to count, and one with a carrier trapped elsewhere 0.5 eV. Charges that weren't tried can be lower, as the film itself can trap further carriers. A bond is any contact within 0.45 Å of the covalent radii's sum that no third atom bridges at over 80°. Formation energies have the Fermi level at the method's own valence edge, and exchange atoms with bcc Nb and hcp Hf. They leave out what the glass itself gained, where undoing the defect shows a gain. If the Nb held all the change, its formal valence would be the charge plus 4. An atom's spin or share is that in its Voronoi cell.", "charges_tried": ["+1", "0", "−1"], "site": "6 of 6", "place_angstrom": [8.97, 3.08, 8.25], "bonds_of_the_Hf_that_was_there_in_r2scan": "O at 2.08, O at 2.10, N at 2.12, O at 2.16, N at 2.23, O at 2.24, O at 2.29 Å", "the_host_cells_atoms_by_number_of_bonds_in_r2scan": {"Hf": {"5": 5, "6": 11, "7": 4}, "N": {"3": 12, "4": 8}, "O": {"2": 18, "3": 31, "4": 1}, "Si": {"4": 18, "5": 2}}, "structure_before_relaxing_made_from_the_r2scan_host": {"lattice_angstrom": [[11.024, -0.077, -0.093], [-0.079, 11.324, 0.432], [-0.09, 0.417, 10.899]], "positions_angstrom": {"Hf1": [6.09, 1.53, 8.98], "Hf2": [8.43, 10.49, 3.09], "Hf3": [1.58, 3.59, 2.9], "Hf4": [5.06, 10.51, 1.46], "Hf5": [4.3, 9.34, 9.01], "Hf6": [10.62, 0.95, 1.78], "Hf7": [9.83, 2.17, 5.11], "Hf8": [8.04, 10.81, 10.85], "Hf9": [10.64, 4.67, 10.72], "Hf10": [9.04, 4.27, 2.69], "Hf11": [4.2, 6.08, 1.06], "Hf12": [1.22, 7.35, 8.74], "Hf13": [5.39, 2.86, 1.69], "Hf14": [4.66, 0.62, 5.71], "Hf15": [7.58, 7.58, 1.77], "Hf16": [5.88, 6.02, 4.32], "Hf17": [6.83, 9.03, 6.54], "Hf18": [0.62, 0.16, 7.28], "Hf19": [3.32, 4.26, 9.53], "N20": [4.47, 4.18, 0.36], "N21": [9.35, 8.42, 0.52], "N22": [6.38, 4.64, 5.89], "N23": [2.34, 3.89, 4.8], "N24": [6.11, 8.58, 8.34], "N25": [2.77, 8.55, 7.94], "N26": [10.35, 4.59, 8.78], "N27": [3.22, 1.87, 6.71], "N28": [10.28, 10.21, 2.36], "N29": [0.1, 7.03, 10.56], "N30": [4.55, 11.36, 8.29], "N31": [3.53, 11.46, 4.35], "N32": [8.59, 0.63, 0.89], "N33": [2.95, 11.33, 1.57], "N34": [6.99, 7.4, 5.27], "N35": [7.08, 9.57, 1.71], "N36": [0.62, 6.29, 7.1], "N37": [1.99, 0.59, 9.16], "N38": [8.11, 6.02, 3.23], "N39": [8.09, 1.12, 8.86], "O40": [8.86, 3.36, 10.31], "O41": [8.59, 8.53, 3.56], "O42": [5.82, 3.94, 3.45], "O43": [9.76, 11.42, 6.86], "O44": [5.31, 10.02, 5.45], "O45": [4.89, 7.45, 10.23], "O46": [0.99, 9.53, 0.45], "O47": [0.25, 1.16, 10.98], "O48": [2.34, 5.95, 9.48], "O49": [0.98, 5.07, 1.56], "O50": [7.14, -0.26, 6.49], "O51": [7.63, 3.17, 1.69], "O52": [4.08, 6.22, 5.09], "O53": [8.42, 1.95, 6.56], "O54": [4.57, 9.25, 2.95], "O55": [1.57, 3.82, 7.44], "O56": [10.68, 3.61, 3.78], "O57": [8.69, 10.21, 8.87], "O58": [9.91, 6.76, 5.06], "O59": [10.83, 1.75, 8.39], "O60": [9.41, 0.84, 3.57], "O61": [9.27, 7.57, 8.9], "O62": [6.63, 5.94, 8.47], "O63": [1.45, 6.4, 4.51], "O64": [0.75, 8.58, 5.9], "O65": [3.11, 8.83, 5.13], "O66": [4.48, 4.62, 7.97], "O67": [5.93, 1.95, 5.16], "O68": [1.47, 3.31, 10.19], "O69": [11.08, 9.4, 8.26], "O70": [7.42, 7.37, 10.6], "O71": [0.76, 1.85, 5.85], "O72": [6.83, 3.38, 8.17], "O73": [10.47, 2.99, 1.45], "O74": [3.44, 2.48, 2.37], "O75": [6.36, 2.54, 10.73], "O76": [8.83, 8.86, 6.69], "O77": [1.34, 1.47, 2.88], "O78": [6.04, 11.15, 10.55], "O79": [9.16, 5.91, 11.56], "O80": [8.17, 3.26, 4.29], "O81": [3.55, 10.05, 10.79], "O82": [10.08, 3.82, 6.45], "O83": [5.72, 6.71, 2.21], "O84": [4.07, 2.23, 9.29], "O85": [0.35, 7.68, 2.18], "O86": [5.6, 0.86, 1.91], "O87": [3.16, 5.25, 2.84], "O88": [2.58, 7.16, 0.89], "O89": [2.0, 10.73, 6.64], "Si90": [8.4, 0.37, 7.3], "Si91": [9.38, 7.33, 10.55], "Si92": [3.4, 1.16, 8.24], "Si93": [4.08, 9.84, 4.34], "Si94": [0.16, 4.71, 7.44], "Si95": [0.42, 7.02, 5.6], "Si96": [2.19, 9.13, 6.43], "Si97": [6.04, 4.7, 7.55], "Si98": [2.03, 2.91, 6.14], "Si99": [2.28, 10.51, 0.27], "Si100": [2.82, 5.51, 4.44], "Si101": [0.88, 1.87, 9.71], "Si102": [1.08, 6.67, 1.13], "Si103": [9.5, 8.98, 8.13], "Si104": [6.31, 7.25, 9.37], "Si105": [10.78, 8.97, 1.37], "Si106": [2.92, 0.9, 2.57], "Si107": [7.98, 2.14, 0.44], "Si108": [8.48, 7.16, 4.46], "Si109": [6.6, 3.36, 4.82], "Nb110": [8.97, 3.08, 8.25]}}, "gap_in_hse06_ev": 4.27, "gap_in_r2scan_ev": 3.34, "levels": [{"charges": "+1/0", "above_valence_edge_in_hse06_ev": 2.72, "below_conduction_edge_in_hse06_ev": 1.56, "above_valence_edge_in_r2scan_ev": 2.19}, {"charges": "0/−1", "above_valence_edge_in_hse06_ev": 4.01, "below_conduction_edge_in_hse06_ev": 0.26, "above_valence_edge_in_r2scan_ev": 3.36}], "vertical_levels": [{"from_charge": "+1", "to_charge": "0", "above_valence_edge_in_hse06_ev": 3.65, "below_conduction_edge_in_hse06_ev": 0.62}, {"from_charge": "0", "to_charge": "+1", "above_valence_edge_in_hse06_ev": 1.79, "below_conduction_edge_in_hse06_ev": 2.48}, {"from_charge": "−1", "to_charge": "0", "above_valence_edge_in_hse06_ev": 3.1, "below_conduction_edge_in_hse06_ev": 1.17}], "u_by_charge_in_hse06_ev": {"0": 1.3}, "states_in_hse06": [{"charge": "+1", "unpaired_electrons": 0, "lowest_of_the_charges_tried_at_fermi_levels": "below 2.72 eV", "formation_energy_in_r2scan_ev": 0.77, "correction_included_in_hse06_ev": 0.04, "bonds_of_the_added_Nb": "N at 1.98, O at 2.02, O at 2.03, O at 2.04, N at 2.13, O at 2.18, O at 2.25 Å", "unpaired_electrons_tried_in_either_method": [0], "starts": {"HSE06": 1, "r²SCAN": 6}, "largest_force_ev_per_angstrom": 0.012, "relaxed_positions_of_atoms_that_moved_over_0.15_angstrom": {"N26": [10.24, 4.47, 8.76], "O66": [4.58, 4.51, 8.01], "O72": [7.0, 3.43, 8.18]}}, {"charge": "0", "unpaired_electrons": 1, "carriers": "on or beside the defect", "lowest_of_the_charges_tried_at_fermi_levels": "above 2.72 eV and below 4.01 eV", "formation_energy_in_r2scan_ev": 2.96, "bonds_of_the_added_Nb": "N at 2.00, O at 2.07, O at 2.10, O at 2.17, N at 2.19, O at 2.29, O at 2.30 Å", "atoms_with_most_spin": [{"atom": "Nb110", "spin": 0.81}], "unpaired_electrons_tried_in_either_method": [1], "starts": {"HSE06": 1, "r²SCAN": 7}, "largest_force_ev_per_angstrom": 0.031}, {"charge": "−1", "unpaired_electrons": 2, "carriers": "on or beside the defect", "lowest_of_the_charges_tried_at_fermi_levels": "above 4.01 eV", "formation_energy_in_r2scan_ev": 6.31, "correction_included_in_hse06_ev": 0.24, "bonds_of_the_added_Nb": "N at 2.12, O at 2.13, O at 2.14, N at 2.23, O at 2.25, O at 2.31, O at 2.44 Å", "atoms_with_most_spin": [{"atom": "Nb110", "spin": 1.52}], "other_minima": [{"uncorrected_energy_over_this_in_hse06_ev": -0.37, "unpaired_electrons": 2, "carriers": "some trapped elsewhere in the film"}, {"uncorrected_energy_over_this_in_hse06_ev": 0.57, "unpaired_electrons": 0}], "unpaired_electrons_tried_in_either_method": [0, 2], "starts": {"HSE06": 3, "r²SCAN": 14}, "largest_force_ev_per_angstrom": 0.029}]}